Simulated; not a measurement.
{"material": "amorphous Sc₀.₉Y₀.₁O₁.₅ on 4H-SiC", "family": "amorphous insulators on GaN and silicon carbide", "design": {"channel": "4H-SiC", "host": "Sc", "guest": "Y", "share": 0.1, "nitrogen": 0}, "what": "one cell of amorphous Sc₀.₉Y₀.₁O₁.₅", "formula": "Sc38Y4O63", "method": "Quenched from the melt with the learned potential PET-MAD, which also gave the vibrations, and relaxed with its cell in r²SCAN (our DFT code). The gap with vibrations is from one snapshot, so its difference from the gap at rest is noisy. A gap is at Γ. It passes over one filled level for every 20 anions, and up to as many empty ones that are spread over fewer than ten atoms. Our DFT code is version 0.2.0, and VASP is version 6.6.1, in our patched build r10. PET-MAD gives forces in two ways, as the gradient of its energy and by a quicker direct prediction, which needn't agree with it. This cell was quenched with the gradient, and the glasses in the method's own check against measurements with the direct forces. The optical permittivity is from r²SCAN in VASP.", "check_against_measurements": {"summary": "Barriers for holes were compared with 18 photoemission values from three groups, mostly of simple oxides on GaN. A change of insulator within one group's values was 0.63 eV off, against 1.03 eV for predicting no change, but among the metal oxides alone it was hardly better than predicting no change. Barriers for electrons failed the same check (1.6 eV off, no better than no change), and oxynitrides, the interface's own dipole and the other properties are unchecked.", "properties": {"barrier for holes": {"bar": "missed, with an error in a change of 0.63 eV, where 0.5 was allowed and predicting no change gives 1.03", "least_change_taken_as_resolved": "0.65 eV"}}, "failed": {"barrier for electrons": "an error in a change of 1.63 eV, against a bar of 0.50 and 1.60 for predicting no change"}}, "known_limit": "Against 12 measured cases on GaN and SiC, ten of this method's conduction edges were within about 0.8 eV, as often high as low. MgO's was about 3 eV too low, and that of an oxide of Al and Ti 1.5 eV too high. So a change in the barrier for electrons between insulators was no better than predicting none.", "caveats": ["By our own rule, a cell is partly crystallised if its cations' strongest Bragg peak is over half a perfect crystal's. Glassy ones have 0.15 to 0.4 of it, and some lie between.", "The hybrid's gaps of these glasses can miss those of real films by about 2 eV either way. Silica's is 9.9 eV against a measured 8.9 (Afanas'ev and Stesmans, 2000), and MgO's barriers on GaN are 2.3 eV for holes and 0.1 for electrons, against a measured 1.2 and 2.8 (Supardan and colleagues, 2019)."], "quench_ps": 13.8, "partly_crystallised": false, "density_g_cm3": 3.861, "optical_permittivity_zz": 4.172, "gap_ev": {"r2scan": 4.402, "hse06": 5.603, "dielectric_dependent_pbe0": 6.266, "dielectric_dependent_pbe0_with_vibrations": 5.929}, "cations": {"Sc": {"anions_around": 5.895, "median_bond_angstrom": 2.11}, "Y": {"anions_around": 6.5, "median_bond_angstrom": 2.27}}, "largest_force_left_ev_angstrom": 0.016, "structure_from_learned_potential": {"lattice_angstrom": [[10.991, 0.0, 0.0], [0.0, 10.991, 0.0], [0.0, 0.0, 10.991]], "sites_fractional": [["O", 0.3268, 0.0596, 0.1515], ["Sc", 0.2711, 0.9995, 0.6565], ["Sc", 0.4526, 0.2984, 0.3271], ["Sc", 0.4862, 0.0532, 0.4734], ["Sc", 0.2061, 0.9445, 0.217], ["Sc", 0.8964, 0.1536, 0.1388], ["O", 0.9611, 0.6459, 0.5527], ["O", 0.6767, 0.6097, 0.4313], ["O", 0.6185, 0.6833, 0.7216], ["O", 0.195, 0.3881, 0.5011], ["O", 0.6469, 0.9443, 0.4048], ["O", 0.1589, 0.1453, 0.6352], ["Sc", 0.5029, 0.9901, 0.8132], ["Sc", 0.5025, 0.0914, 0.1041], ["O", 0.1071, 0.5683, 0.2307], ["Sc", 0.9629, 0.8173, 0.6467], ["Sc", 0.2791, 0.5266, 0.8586], ["Sc", 0.1927, 0.19, 0.1427], ["Sc", 0.7443, 0.1061, 0.913], ["Sc", 0.4663, 0.7408, 0.6393], ["O", 0.9443, 0.502, 0.9704], ["O", 0.3044, 0.7944, 0.2052], ["O", 0.1266, 0.6202, 0.7938], ["O", 0.3219, 0.6935, 0.9583], ["O", 0.8772, 0.015, 0.2733], ["Sc", 0.9743, 0.4516, 0.1545], ["Sc", 0.0317, 0.0099, 0.9171], ["O", 0.4427, 0.4481, 0.9311], ["O", 0.4108, 0.4617, 0.4369], ["Sc", 0.6765, 0.3169, 0.1326], ["O", 0.0877, 0.8521, 0.3522], ["O", 0.0071, 0.8551, 0.8226], ["Y", 0.4661, 0.7626, 0.0789], ["O", 0.5219, 0.1288, 0.3049], ["O", 0.6857, 0.1129, 0.1317], ["Sc", 0.8772, 0.3687, 0.8569], ["O", 0.0175, 0.1781, 0.8475], ["Sc", 0.765, 0.43, 0.3604], ["Sc", 0.679, 0.2893, 0.6447], ["O", 0.4934, 0.2814, 0.1127], ["O", 0.5382, 0.9567, 0.6252], ["O", 0.3998, 0.5768, 0.7089], ["O", 0.7528, 0.4036, 0.5365], ["Sc", 0.562, 0.5292, 0.8168], ["Sc", 0.005, 0.6573, 0.3664], ["O", 0.2546, 0.3739, 0.7505], ["O", 0.8567, 0.6921, 0.7715], ["O", 0.8333, 0.7589, 0.0116], ["O", 0.8679, 0.0087, 0.0107], ["Sc", 0.9304, 0.87, 0.133], ["Y", 0.0918, 0.5087, 0.6244], ["O", 0.8063, 0.2653, 0.9997], ["O", 0.6013, 0.7161, 0.2258], ["O", 0.1746, 0.6269, 0.4545], ["Y", 0.2086, 0.8051, 0.8352], ["Sc", 0.9747, 0.6716, 0.9109], ["O", 0.5083, 0.9304, 0.9948], ["Sc", 0.3542, 0.4098, 0.0921], ["Sc", 0.7352, 0.6465, 0.1193], ["O", 0.1611, 0.842, 0.6212], ["O", 0.9296, 0.4947, 0.3413], ["O", 0.7264, 0.4502, 0.784], ["Sc", 0.7198, 0.976, 0.599], ["O", 0.3878, 0.2236, 0.4923], ["O", 0.7839, 0.8061, 0.5533], ["O", 0.9712, 0.3732, 0.6974], ["O", 0.7924, 0.2625, 0.271], ["O", 0.9984, 0.195, 0.4724], ["O", 0.2078, 0.4909, 0.0227], ["O", 0.0773, 0.772, 0.0474], ["Sc", 0.9662, 0.1844, 0.6506], ["Sc", 0.2125, 0.6565, 0.1127], ["Sc", 0.706, 0.1014, 0.324], ["Sc", 0.2424, 0.4923, 0.3507], ["O", 0.4224, 0.7221, 0.4654], ["O", 0.3781, 0.8584, 0.7502], ["O", 0.1508, 0.096, 0.3206], ["O", 0.2807, 0.2488, 0.9802], ["O", 0.9221, 0.9967, 0.5894], ["O", 0.5905, 0.4139, 0.2882], ["O", 0.3202, 0.9711, 0.4806], ["O", 0.3699, 0.5569, 0.2094], ["O", 0.2783, 0.3225, 0.2534], ["Sc", 0.4419, 0.2682, 0.8667], ["Sc", 0.7182, 0.7816, 0.378], ["Sc", 0.5093, 0.5902, 0.3479], ["Sc", 0.7191, 0.7739, 0.8585], ["O", 0.6975, 0.9494, 0.8027], ["O", 0.7796, 0.4783, 0.1533], ["O", 0.6679, 0.1477, 0.5186], ["O", 0.0765, 0.0251, 0.1022], ["O", 0.5659, 0.1471, 0.9114], ["O", 0.3792, 0.1277, 0.7597], ["Sc", 0.2459, 0.7973, 0.4559], ["Sc", 0.3719, 0.3872, 0.6007], ["O", 0.198, 0.0068, 0.8452], ["O", 0.029, 0.2801, 0.1446], ["Sc", 0.1868, 0.2108, 0.4604], ["Y", 0.7728, 0.5915, 0.6147], ["Sc", 0.1968, 0.2024, 0.8164], ["Sc", 0.9986, 0.0234, 0.4088], ["O", 0.7933, 0.1912, 0.7487], ["O", 0.5168, 0.3503, 0.7121], ["O", 0.6152, 0.656, 0.9694], ["O", 0.858, 0.7446, 0.2568]]}, "structure_after_r2scan": {"lattice_angstrom": [[11.271, 0.124, 0.049], [0.124, 10.889, -0.296], [0.049, -0.296, 10.774]], "sites_fractional": [["O", 0.3217, 0.0436, 0.1352], ["Sc", 0.2639, 0.9942, 0.6544], ["Sc", 0.451, 0.2925, 0.3244], ["Sc", 0.4869, 0.0501, 0.476], ["Sc", 0.1954, 0.9403, 0.203], ["Sc", 0.9008, 0.1601, 0.1413], ["O", 0.9638, 0.6493, 0.5557], ["O", 0.6713, 0.606, 0.4393], ["O", 0.6194, 0.684, 0.7244], ["O", 0.1999, 0.3912, 0.5042], ["O", 0.6529, 0.9411, 0.3995], ["O", 0.1582, 0.147, 0.635], ["Sc", 0.5025, 0.9859, 0.8054], ["Sc", 0.4956, 0.089, 0.0979], ["O", 0.1056, 0.5639, 0.2305], ["Sc", 0.9668, 0.8236, 0.6459], ["Sc", 0.2866, 0.5315, 0.8578], ["Sc", 0.1924, 0.1868, 0.14], ["Sc", 0.7374, 0.1062, 0.9186], ["Sc", 0.4707, 0.7385, 0.636], ["O", 0.9359, 0.513, 0.9793], ["O", 0.2995, 0.792, 0.2279], ["O", 0.1309, 0.6214, 0.7979], ["O", 0.3201, 0.7016, 0.9656], ["O", 0.8766, 0.0188, 0.271], ["Sc", 0.9697, 0.4552, 0.1587], ["Sc", 0.0254, 0.0219, 0.9123], ["O", 0.446, 0.4483, 0.9336], ["O", 0.4083, 0.4603, 0.4336], ["Sc", 0.6711, 0.3141, 0.1358], ["O", 0.079, 0.8538, 0.3429], ["O", 0.0119, 0.855, 0.8268], ["Y", 0.466, 0.7633, 0.0862], ["O", 0.5175, 0.1147, 0.3009], ["O", 0.6767, 0.1112, 0.1226], ["Sc", 0.8754, 0.3685, 0.8627], ["O", 0.0197, 0.1941, 0.8501], ["Sc", 0.7642, 0.4315, 0.3623], ["Sc", 0.6863, 0.2925, 0.6482], ["O", 0.4902, 0.2791, 0.1228], ["O", 0.5443, 0.9395, 0.6196], ["O", 0.4046, 0.5759, 0.7086], ["O", 0.7631, 0.4007, 0.5394], ["Sc", 0.5643, 0.5305, 0.8194], ["Sc", 0.0064, 0.663, 0.3671], ["O", 0.2714, 0.3665, 0.7557], ["O", 0.8556, 0.6979, 0.7774], ["O", 0.8305, 0.7664, 0.0149], ["O", 0.8676, 0.0137, 0.0075], ["Sc", 0.9264, 0.8723, 0.1375], ["Y", 0.0879, 0.513, 0.6237], ["O", 0.8063, 0.2663, 0.005], ["O", 0.6015, 0.7071, 0.2275], ["O", 0.1739, 0.6326, 0.4533], ["Y", 0.209, 0.8096, 0.8368], ["Sc", 0.975, 0.6776, 0.9123], ["O", 0.5197, 0.919, 0.9872], ["Sc", 0.3523, 0.403, 0.0885], ["Sc", 0.7386, 0.6431, 0.1143], ["O", 0.1559, 0.8459, 0.617], ["O", 0.9246, 0.5012, 0.3435], ["O", 0.7262, 0.4497, 0.7896], ["Sc", 0.7218, 0.9767, 0.5985], ["O", 0.3872, 0.2221, 0.4907], ["O", 0.7894, 0.8063, 0.5522], ["O", 0.9717, 0.3828, 0.7027], ["O", 0.788, 0.2575, 0.2726], ["O", 0.0054, 0.201, 0.4722], ["O", 0.2129, 0.4917, 0.0173], ["O", 0.079, 0.7763, 0.0587], ["Sc", 0.9691, 0.1911, 0.6516], ["Sc", 0.2122, 0.6543, 0.1181], ["Sc", 0.7007, 0.096, 0.317], ["Sc", 0.244, 0.4902, 0.3515], ["O", 0.4213, 0.7167, 0.461], ["O", 0.3739, 0.8576, 0.7468], ["O", 0.1541, 0.0913, 0.3172], ["O", 0.2859, 0.2459, 0.9824], ["O", 0.924, 0.0018, 0.5868], ["O", 0.5915, 0.4044, 0.2979], ["O", 0.3247, 0.9685, 0.4794], ["O", 0.3674, 0.5548, 0.2105], ["O", 0.2783, 0.3176, 0.2527], ["Sc", 0.4393, 0.2678, 0.8503], ["Sc", 0.7174, 0.7729, 0.3788], ["Sc", 0.5104, 0.5827, 0.3461], ["Sc", 0.7146, 0.7807, 0.865], ["O", 0.6997, 0.9523, 0.7974], ["O", 0.7717, 0.4754, 0.1604], ["O", 0.6602, 0.1451, 0.5217], ["O", 0.0714, 0.0356, 0.0965], ["O", 0.559, 0.1471, 0.9071], ["O", 0.3793, 0.1189, 0.7508], ["Sc", 0.2549, 0.7962, 0.4347], ["Sc", 0.376, 0.3909, 0.5992], ["O", 0.1928, 0.0142, 0.8464], ["O", 0.0309, 0.2839, 0.1465], ["Sc", 0.1918, 0.2091, 0.462], ["Y", 0.7775, 0.5939, 0.6183], ["Sc", 0.1959, 0.2068, 0.8193], ["Sc", 0.9991, 0.0251, 0.4075], ["O", 0.7984, 0.1936, 0.7518], ["O", 0.5216, 0.3496, 0.7062], ["O", 0.6155, 0.6558, 0.9714], ["O", 0.8565, 0.7414, 0.2566]]}, "run_times": ["r²SCAN and HSE06 on the channel's crystal in our DFT code (8 atoms): 8 s on 16 vCPUs (Intel Xeon).", "melt and quench of the insulator on the channel with PET-MAD, 10 runs (280 atoms): 1,102 to 3,342 s each on 16 vCPUs (AMD EPYC).", "r²SCAN relaxation of the stack in our DFT code, 10 runs (376 atoms): 159 to 550 s each on 16 vCPUs (AMD EPYC, Intel Xeon).", "melt, quench and vibrations of the glass with PET-MAD, on its energy's gradient, 6 runs (105 atoms): 3,135 to 3,228 s each on 4 vCPUs (AMD EPYC).", "r²SCAN relaxation of the glass in our DFT code, 6 runs (105 atoms): 88 to 279 s each on 16 vCPUs (AMD EPYC, Intel Xeon).", "levels of the glass in our DFT code, once with HSE06 and twice with dielectric-dependent PBE0, 6 runs (105 atoms): 255 to 567 s each on 16 vCPUs (AMD EPYC, Intel Xeon)."]}